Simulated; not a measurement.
{"formula": "Rb2NiBr4Cl2", "space_group": "I4/mmm", "property": "electric field gradients and quadrupole couplings", "method": {"name": "r²SCAN+U+rVV10 (U = 2.4 eV on Ni)", "program": "our DFT code", "known_error": "In our tests on 74 crystals, none a known magnet or with a U, 83 quadrupole couplings lay typically 10% from the measured ones, but small ones can be far off, and in four salts with nearly degenerate d orbitals Fe's Mössbauer splittings were mostly 1.6 to 3 times too large."}, "notes": ["The gradients are for atoms at rest. Vzz is the tensor's principal value of largest size. A coupling is the size of eQVzz/h, for the isotope's tabulated quadrupole moment Q (Stone, IAEA, INDC(NDS)-0833, 2021).", "The gradient at Ni is less sure than the known error says. In our repeats of gradients over 0.3 × 10²¹ V/m² that passed our other checks, our DFT code's and VASP's sizes differed by over a quarter at 17 of 48 sites of Ni and 12 of 44 of Ir, against 4% of all others.", "The gradients are those of the magnetic state, whose order, uneven filling of the orbitals or slight distortion can give a site a gradient or an asymmetry that the structure's symmetry forbids. Where it makes a site's atoms differ, the largest is given. An NQR line leaves out the hyperfine field of that order, which would split it.", "The remaining notes are on the crystal's structure and ground state.", "r²SCAN+U+rVV10 can choose the wrong magnetic order, or give one to a crystal that really has none."], "caution": "Some of these results are doubtful; see the notes after them.", "values": {"sites": {"Rb": {"Vzz_1e21_V_per_m2": 0.4, "asymmetry": 0.0, "isotope": "87Rb", "quadrupole_coupling_size_MHz": 1.3, "highest_NQR_line_MHz": 0.651}, "Ni": {"Vzz_1e21_V_per_m2": 0.5, "asymmetry": 0.0, "isotope": "61Ni", "quadrupole_coupling_size_MHz": 1.94, "highest_NQR_line_MHz": 0.972}, "Br": {"Vzz_1e21_V_per_m2": 38.9, "asymmetry": 0.48, "isotope": "79Br", "quadrupole_coupling_size_MHz": 290, "highest_NQR_line_MHz": 151}, "Cl": {"Vzz_1e21_V_per_m2": 21.8, "asymmetry": 0.0, "Vzz_axis": "along c (towards a neighbouring Ni)", "isotope": "35Cl", "quadrupole_coupling_size_MHz": 43.1, "highest_NQR_line_MHz": 21.6}}}, "structure": {"cell": {"a": 6.876, "c": 10.527}, "sites": [["Rb", "4d", 0, 0.5, 0.25], ["Ni", "2a", 0, 0, 0], ["Br", "8h", 0.252, 0.252, 0], ["Cl", "4e", 0, 0, 0.2158]], "relaxed_in": "r²SCAN+U+rVV10 (U = 2.4 eV on Ni)", "starting_structure": "a calculated one from the Alexandria database"}, "ground_state": {"method": "r²SCAN+U+rVV10", "program": "our DFT code", "energy_above_hull_meV_per_atom": 132, "magnetic_order": "ferromagnetic"}, "notes_on_the_results": {"notes": ["By Löwdin's projections, Cl's p orbital along the axis of Vzz holds 1.61 electrons, and the two across it 1.96 each on average. These counts move charge from anions to cations, so they compare only between sites with like neighbours, and to about 0.03 electron. In our tests such counts followed large changes of a gradient, but not always those of about 10%.", "At Rb, Ni and Br, a coarser mesh of k-points may change the gradient by up to a quarter, or by 0.04 × 10²¹ V/m² where it is small.", "The remaining notes are on the crystal's structure and ground state.", "The electrons with a U may settle in several states, and this is the lowest that a search found in this cell.", "The crystal comes out as a metal with its U, which suits insulators: a U favours moments, and an order of charges or orbitals that would open a gap can be missed."]}, "run_times": {"this_property": ["Our DFT code, r²SCAN+U+rVV10 single point with electric field gradients, 2 runs (9 atoms, spin-polarised): 39 s (800 k-points) and 55 s (1,600 k-points) on 16 vCPUs (Intel Xeon).", "Our DFT code, r²SCAN+U+rVV10 single point (9 atoms, 400 k-points, spin-polarised): 24 s on 16 vCPUs (Intel Xeon).", "Together these used 31 vCPU-minutes."]}}